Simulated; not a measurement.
{"material": "amorphous Si₆₅Mg₃₅ oxide", "nominal_atomic_percent": {"Mg": 13.21, "O": 62.26, "Si": 24.53}, "how_its_cells_were_made": "The learned potential PET-MAD-S 1.6 cooled 6 melts of about 98 atoms (starting temperature 3400 to 4100 K) at 75 to 90 K/ps, with its pressure corrected to DFT's, to 45% of their starting temperature, and then to 300 K in a few ps. VASP, in r²SCAN+rVV10 without spin, then relaxed each glass's atoms and volume at 0 K. Springs kept the hot anions from pairing. So fast a quench leaves more disorder than a real glass has, and the composition may really crystallise or unmix.", "cell": "Number 6 of 6. One cell's values scatter about the glass's.", "atoms_in_the_cell": {"Mg": 13, "O": 61, "Si": 24}, "structure": {"method": "A learned potential's quench, last relaxed in r²SCAN+rVV10 by our DFT code.", "cubic_cell_side_angstrom": 11.122, "positions_angstrom": {"Mg": [[10.1, 1.28, 6.53], [10.0, 7.18, 7.07], [7.21, 3.94, 0.33], [10.83, 7.77, 10.56], [0.55, 5.14, 2.16], [4.15, 11.0, 0.55], [3.38, 9.46, 6.88], [2.16, 0.9, 5.74], [5.15, 10.86, 8.98], [7.48, 2.53, 8.43], [10.75, 5.42, 4.89], [2.99, 11.0, 3.13], [9.41, 10.72, 9.54]], "O": [[8.23, 1.18, 9.9], [2.56, 6.82, 7.89], [0.79, 1.03, 0.18], [3.8, 9.29, 8.83], [1.06, 9.0, 8.86], [8.24, 1.17, 4.11], [2.17, 3.39, 4.03], [8.74, 4.81, 0.93], [7.28, 3.53, 4.37], [7.84, 8.28, 4.72], [2.85, 8.05, 3.13], [3.94, 0.11, 4.77], [2.23, 5.04, 9.91], [6.01, 5.6, 0.11], [2.82, 5.1, 5.97], [5.3, 8.57, 4.05], [3.92, 0.92, 10.12], [8.11, 0.81, 1.4], [6.52, 10.42, 5.39], [1.73, 3.46, 0.83], [6.95, 4.28, 9.34], [9.88, 10.67, 3.08], [8.12, 9.33, 9.4], [4.62, 5.9, 9.1], [0.6, 1.91, 2.6], [9.12, 6.22, 5.46], [6.1, 10.81, 10.89], [8.55, 7.46, 0.21], [7.27, 10.08, 2.93], [4.15, 3.46, 10.49], [3.2, 2.45, 6.23], [10.68, 8.9, 6.68], [4.23, 9.86, 2.05], [5.02, 7.25, 1.86], [1.05, 10.15, 1.91], [2.64, 7.5, 10.33], [6.21, 2.21, 0.14], [3.53, 5.26, 1.1], [2.22, 7.7, 5.59], [10.78, 6.48, 1.01], [3.01, 1.2, 1.67], [6.66, 6.01, 4.4], [10.57, 0.05, 7.99], [0.29, 2.04, 5.36], [8.75, 6.66, 2.81], [10.77, 4.02, 3.59], [5.97, 1.72, 5.59], [1.33, 10.99, 4.22], [1.77, 10.52, 6.92], [10.69, 9.79, 10.85], [4.68, 4.12, 4.61], [5.83, 4.64, 2.36], [4.76, 10.83, 7.12], [0.31, 8.63, 3.84], [0.4, 5.96, 6.6], [9.67, 7.2, 9.04], [1.07, 6.19, 3.73], [8.36, 2.21, 6.57], [6.99, 6.96, 9.16], [5.73, 1.85, 8.69], [2.29, 10.02, 10.9]], "Si": [[2.49, 9.0, 9.65], [8.39, 0.14, 2.86], [1.94, 6.32, 6.49], [7.47, 2.14, 5.18], [6.08, 4.55, 4.0], [6.72, 9.32, 4.26], [3.07, 6.29, 9.3], [1.6, 1.87, 1.33], [3.24, 3.69, 5.27], [9.15, 6.31, 1.24], [5.24, 0.28, 5.71], [4.36, 8.44, 2.74], [2.91, 4.23, 0.0], [8.29, 7.79, 9.7], [5.06, 5.73, 1.41], [0.42, 9.89, 7.54], [1.59, 7.66, 4.05], [7.2, 0.83, 0.01], [0.83, 10.53, 0.36], [4.95, 2.13, 10.05], [0.63, 2.8, 3.97], [8.12, 6.74, 4.32], [6.16, 5.66, 9.58], [0.28, 10.18, 3.35]]}}, "density": {"method": "The volume that VASP's r²SCAN+rVV10 gave after the learned potential's quench.", "known_error": "It was 4% from the measured density (root mean square) in 45 oxide glasses and dense films.", "g_per_cm3": 2.37}, "thermal_conductivity": {"method": "Calculated by the harmonic theory of Allen and Feldman, in r²SCAN+rVV10 without spin, by our plane-wave PAW DFT code. That relaxed the cell's atoms again at its volume, to 0.003 eV/Å, and found its force constants by perturbation theory, at 500 eV and Γ. They were interpolated to 4×4×4 wavevectors, with the long-ranged forces of the Born charges. A mode's diffusivity sums its couplings to the others by the heat flux, and we gave that sum's delta function a Gaussian's standard deviation of 1.5 meV, which is four spacings of the lower half of the modes. The modes have Bose–Einstein statistics, and the structure is frozen at every temperature. Anharmonicity, the long free paths of sound waves, any electrons' heat and a film's interfaces are left out.", "known_error": "It usually reads low, and it failed its check on films. For about 55 bulk oxide glasses at room temperature, it gave a median 0.8 of the measured value, and 0.65 to 1.1 for eight in ten. About a quarter of those were measured as diffusivities, which we multiplied by our own heat capacities. For 19 oxide and nitride films the median was 0.8 too, but that range was 0.5 to 1.6, and it predicted the changes between one laboratory's films no better than assuming none. In–Zn and In–Ga–Zn oxides read 0.45 to 0.75, and no oxide of Hf or Zr could be checked. Other temperatures are nearly unchecked, and the cold values can be much lower still, as Si₃N₄'s was at 100 K.", "at_300_k_w_per_m_k": 0.918, "along_x_y_and_z_at_300_k_w_per_m_k": [0.869, 0.984, 0.901], "by_temperature_w_per_m_k": {"100 K": 0.454, "150 K": 0.637, "200 K": 0.763, "250 K": 0.853, "300 K": 0.918, "400 K": 1.0, "500 K": 1.06, "600 K": 1.09}}, "dielectric_response": {"method": "Perturbation theory in r²SCAN+rVV10 by our DFT code, on a shifted 2×2×2 mesh, with the ions' part from the harmonic modes at Γ. One soft mode can dominate that part in a cell.", "known_error": "These weren't themselves checked against measurements. In 356 oxide cells both constants were a median 2% above those of a method in VASP, whose static constant erred by about 25% against measured oxides. That one was 1.6 to 1.8 times too high for five of nine films with much La or Zr, and only 0.4 to 0.6 of the four highest measured constants, those of Nb₂O₅, SrTa₂O₆, LaLuO₃ and a bismuth borate.", "electronic_dielectric_constant": 2.29, "static_dielectric_constant": 5.73, "mean_born_charges_e": {"Mg": 1.96, "O": -1.64, "Si": 3.09}}, "run_times": ["r²SCAN+rVV10 relaxation, perturbation theory with a field and Allen–Feldman sums in our DFT code (98 atoms): 354 s on 16 vCPUs (AMD EPYC)."]}